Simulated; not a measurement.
{"formula": "Sc6Fe2Rh", "space_group": "Immm", "property": "Bader charges", "method": {"name": "r²SCAN, with Bader's analysis of the density", "program": "our DFT code", "known_error": "In our tests on over 100 crystals, our DFT code's and VASP's mean charges of an element differed by 0.01 e in the median, and by about 0.3 e at most, in perchlorates, where our DFT code's match a calculation with all the electrons."}, "notes": ["Sites are numbered by element in the order of the structure's list, and are given only where an element's atoms differ by 0.05 e or more.", "A Bader charge is not an oxidation state: in a salt it's usually smaller, and in an alloy it also counts how the atoms share the space.", "Our own script averages the atoms' charges, and gives any maximum of the density on a bond between two like atoms of a non-metal or metalloid to those atoms.", "Electrons between the atoms, as in an electride, count as an atom's unless the density has a maximum there.", "The remaining notes are on the crystal's structure and ground state.", "r²SCAN puts the magnetic metals Cr, Fe and Co too low in energy beside many of their compounds, so one that has been made can seem unstable, most of all where that element is among its competing phases.", "r²SCAN can give a metal moments that are too large, or that the real one lacks, and can choose the wrong order."], "caution": "The crystal's structure or ground state is in some doubt; see the notes after the results.", "values": {"mean_charges_e": {"Sc": 1.14, "Fe": -1.92, "Rh": -3.01}, "charges_of_unlike_sites_e": {"Sc1": 1.18, "Sc2": 1.2, "Sc3": 1.05, "Fe1": -1.74, "Fe2": -2.1}, "mean_basin_volumes_Å3": {"Sc": 14.6, "Fe": 25.6, "Rh": 36.5}}, "structure": {"cell": {"a": 8.694, "b": 8.73, "c": 9.222}, "sites": [["Sc", "8l", 0, 0.1767, 0.2061], ["Sc", "8m", 0.3237, 0, 0.2585], ["Sc", "8n", 0.3085, 0.2653, 0], ["Fe", "4e", 0.1333, 0, 0], ["Fe", "4g", 0, 0.3791, 0], ["Rh", "2b", 0, 0.5, 0.5], ["Rh", "2c", 0.5, 0.5, 0]], "relaxed_in": "r²SCAN", "starting_structure": "a calculated one from the Alexandria database"}, "ground_state": {"method": "r²SCAN", "program": "our DFT code", "energy_above_hull_meV_per_atom": 85, "magnetic_order": "antiferromagnetic"}, "notes_on_the_results": {"notes": ["The remaining notes are on the crystal's structure and ground state.", "In its magnetic order, a distortion strains the crystal by up to 0.7% and shifts atoms by up to 0.03 Å, which is averaged out in the structure that is given."]}, "run_times": {"this_property": ["Our DFT code, r²SCAN single point with Bader charges (36 atoms, 128 k-points, spin-polarised): 10 min on 16 vCPUs (Intel Xeon)."]}}